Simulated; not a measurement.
{"formula": "C26H6F4N4S4", "space_group": "P-1", "property": "relaxed structure and formation energy", "method": {"name": "r²SCAN+rVV10", "program": "dft", "known_error": "On molecular and organic crystals with hydrogen in our tests, none with a Hubbard U, it put 14 formation energies 0.1 eV per atom below their measured enthalpies, and made volumes 5% too small, on average. Its competing phases and elements may have used any of our builds. Put on one zero, their energies agreed within 0.13 meV per atom in nine of ten, but about one magnetic run in fifty ended in another state."}, "notes": ["The hull is built from a list of measured and predicted phases of these elements, in the same method. Most of those were relaxed by a learned potential and then loosely by DFT, which in a few left the potential's cell as it was.", "The cohesive energy is relative to free atoms, and not to free molecules.", "An organic compound can lie far above the hull and still keep, since its bonds change only over high barriers.", "The groups are judged by their atoms' distances, and leave out bonds to metals.", "A label such as C1 counts that element's sites, in the structure's order.", "The formation energy is relative to graphite, H₂ molecules, N₂ molecules, orthorhombic S₈ and F₂ molecules.", "Our list of phases has no other structure of this formula, so none was compared."], "caution": "Some of these results are doubtful; see the notes after them.", "structure": {"cell": {"a": 7.628, "b": 7.768, "c": 9.337, "alpha": 99.32, "beta": 100.78, "gamma": 94.98}, "sites": [["C", "2i", 0.0256, 0.0551, 0.3708], ["C", "2i", 0.0358, 0.8348, 0.526], ["C", "2i", 0.0656, 0.8832, 0.3907], ["C", "2i", 0.1317, 0.7718, 0.2858], ["C", "2i", 0.1609, 0.8157, 0.1501], ["C", "2i", 0.1843, 0.6052, 0.3044], ["C", "2i", 0.2605, 0.4064, 0.9074], ["C", "2i", 0.2826, 0.2418, 0.9391], ["C", "2i", 0.3486, 0.1395, 0.8267], ["C", "2i", 0.3747, 0.2277, 0.7116], ["C", "2i", 0.4387, 0.1265, 0.5964], ["C", "2i", 0.4645, 0.9556, 0.6307], ["C", "2i", 0.4738, 0.1699, 0.4637], ["H", "2i", 0.2145, 0.5141, 0.9733], ["H", "2i", 0.2513, 0.199, 0.0369], ["H", "2i", 0.4513, 0.2976, 0.4361], ["N", "2i", 0.1906, 0.8384, 0.0369], ["N", "2i", 0.237, 0.4703, 0.3094], ["S", "2i", 0.3193, 0.4384, 0.7437], ["S", "2i", 0.4049, 0.9266, 0.7979], ["F", "2i", 0.0481, 0.1085, 0.2473], ["F", "2i", 0.0695, 0.6769, 0.5519]], "relaxed_in": "r²SCAN+rVV10", "before_relaxation": {"source": "a measured one from the Crystallography Open Database", "space_group": "P-1", "cell": {"a": 7.842, "b": 7.89, "c": 9.449, "alpha": 98.95, "beta": 100.39, "gamma": 94.36}, "sites": [["C", "2i", 0.0244, 0.0551, 0.3725], ["C", "2i", 0.0375, 0.8384, 0.5271], ["C", "2i", 0.0673, 0.8857, 0.3923], ["C", "2i", 0.1311, 0.7774, 0.2901], ["C", "2i", 0.1577, 0.8197, 0.153], ["C", "2i", 0.1826, 0.6105, 0.3092], ["C", "2i", 0.2672, 0.4107, 0.899], ["C", "2i", 0.2892, 0.2518, 0.9332], ["C", "2i", 0.3518, 0.1469, 0.8216], ["C", "2i", 0.3742, 0.23, 0.7066], ["C", "2i", 0.438, 0.1258, 0.5922], ["C", "2i", 0.4651, 0.9602, 0.6306], ["C", "2i", 0.4728, 0.1652, 0.4609], ["H", "2i", 0.2275, 0.4974, 0.9593], ["H", "2i", 0.2665, 0.2167, 0.0181], ["H", "2i", 0.4549, 0.2725, 0.4353], ["N", "2i", 0.1838, 0.8405, 0.0414], ["N", "2i", 0.2326, 0.4787, 0.3142], ["S", "2i", 0.3192, 0.437, 0.7338], ["S", "2i", 0.4083, 0.9364, 0.7978], ["F", "2i", 0.048, 0.109, 0.2508], ["F", "2i", 0.0726, 0.6824, 0.5537]]}}, "values": {"formation_energy_eV_per_atom": 0.045, "energy_above_hull_meV_per_atom": 400, "cohesive_energy_eV_per_atom": 5.63, "band_gap_eV": 0.42, "gap_is_direct": false, "least_direct_gap_eV": 0.44, "density_g_per_cm3": 1.8, "volume_Å3_per_atom": 12.1, "magnetic_order": "none", "covalent_groups_of_non_metals_per_formula_unit": {"C12F4N4": 1, "C14H6S4": 1}, "dimensions_of_bonding": 0, "is_polar": false, "nearest_neighbours_Å": {"C–H": 1.08, "C–N": 1.16, "C–F": 1.32, "C–C": 1.36, "C–S": 1.72}, "neighbours": {"C1 and C2": "1 F at 1.32 to 1.33 Å and 2 C at 1.36 to 1.43 Å", "C3, C4 and C11": "3 C at 1.40 to 1.44 Å", "C5 and C6": "1 N at 1.16 Å and 1 C at 1.41 to 1.42 Å (N–C–C 173 to 174°)", "C7": "1 H at 1.08 Å, 1 C at 1.38 Å and 1 S at 1.72 Å (C–C–S 114°)", "C8 and C13": "1 H at 1.08 Å and 2 C at 1.38 to 1.41 Å (C–C–C 111 to 118°)", "C9, C10 and C12": "2 C at 1.38 to 1.44 Å (113 to 122° apart) and 1 S at 1.72 to 1.75 Å", "H1, H2 and H3": "1 C at 1.08 Å", "N1 and N2": "1 C at 1.16 Å", "S1 and S2": "2 C at 1.72 to 1.75 Å (91° apart)", "F1 and F2": "1 C at 1.32 to 1.33 Å"}, "lowest_mixture_of_other_formulas": [{"formula": "C", "share_of_atoms": 0.588}, {"formula": "NH4(HF)3F", "space_group": "R3c", "share_of_atoms": 0.234, "formation_energy_eV_per_atom": -1.365, "structure_is_from": "the Materials Project"}, {"formula": "S", "share_of_atoms": 0.091}, {"formula": "N2", "space_group": "P4_2/mnm", "share_of_atoms": 0.071, "formation_energy_eV_per_atom": -0.047, "structure_is_from": "the Materials Project"}, {"formula": "CF4", "space_group": "C2/c", "share_of_atoms": 0.016, "formation_energy_eV_per_atom": -2.036, "structure_is_from": "the Materials Project"}], "energy_above_that_mixture_meV_per_atom": 400}, "measured": ["Measured at 298 K: a = 7.842 Å, b = 7.890 Å, c = 9.449 Å, α = 98.95°, β = 100.39° and γ = 94.36° (Iijima et al., ACS applied materials & interfaces, 2018; COD 4515430). The relaxed volume is 5.7% smaller. In the measured cell, the relaxed fractional coordinates put every atom but H within 0.12 Å of its measured place, and every H within 0.28 Å. A measured place of H is often rough, above all where it was found with X-rays, which hardly see H and put it too near the atom that it is bonded to.", "Measured: volume 12.83 Å³/atom (298 K, diffraction)."], "notes_on_the_results": {"notes": ["DFT reaches this structure both by itself and after a learned potential has taken the relaxation's first steps. No distortion of lower symmetry was looked for, except any that an order of spins or orbitals brings, so the crystal may be unstable against one.", "With a gap as narrow as this crystal's, r²SCAN+rVV10 can put the wrong valley lowest, as it does in Ge.", "Its volume ends 6% smaller than in the measured structure from which it began. The calculation leaves out thermal and zero-point expansion.", "The strongest bonds, judged by their lengths, form separate C₁₄H₆S₄ and C₁₂N₄F₄ groups, and the shortest contact between those is H–N at 2.46 Å. Between atoms other than H it is F–F at 2.80 Å.", "No moments survive from a start with parallel spins.", "The band gap is indirect, from the zone-boundary point k = (0.5, 0, −0.5) to the zone-boundary point k = (0.5, 0, 0). The least direct gap lies at the zone-boundary point k = (0.5, 0, −0.5). Here k is in the reciprocal axes of the conventional cell.", "In r²SCAN+rVV10, a gap as narrow as this crystal's is often half the real one, or less."]}, "run_times": {"relaxation_and_ground_state": ["The learned potential PET-MAD, first guess at the structure, which DFT may not use (44 atoms): 37 s on 4 vCPUs (AMD EPYC).", "r²SCAN+rVV10 single point, 2 runs (44 atoms, 18 k-points, spin-polarised): 12 to 17 s each on 16 vCPUs (AMD EPYC).", "r²SCAN+rVV10 relaxation, 5 runs (44 atoms): from 17 s (18 k-points, 6 steps) to 34 s (36 k-points, 12 steps) on 16 vCPUs (AMD EPYC), summing to 2.1 min.", "r²SCAN+rVV10 single point with band energies, 3 runs (44 atoms, 48 k-points): from 15 s (bands at 30 k-points) to 32 s (bands at 181 k-points) on 16 vCPUs (AMD EPYC), summing to 75 s.", "Together these used 63 vCPU-minutes."]}}